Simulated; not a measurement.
{"formula": "BaGe2", "space_group": "Pnma", "property": "surface energy and band edges", "of": {"face": "(1 0 1)", "termination": "Ge, with BaGe3 at 1.29 Å beneath it as cut"}, "method": {"name": "r²SCAN on a slab, with HSE06 for the band edges that are marked so", "program": "dft", "known_error": "In our tests on ten faces, ionisation energies were on average 0.4 eV off in HSE06 and 0.8 in r²SCAN, and up to 1.1 and 1.7 too low (MgO), and seven faces' affinities 0.3 and 0.4 eV off on average, and up to 0.9 and 1.2; the surface energy is untested."}, "notes": ["The band edges are the crystal's own, and leave out the face's states in the gap.", "The cut isn't flat, but goes round some atoms.", "The cut breaks 21.6 Ba–Ge (3.41 to 3.89 Å) bonds per nm², for the two new faces together.", "The slab is bare and stoichiometric. A learned potential (PET-OMat) chose its cut and starting positions, from which r²SCAN relaxed it, with its middle held. A reconstruction may have been missed."], "values": {"surface_energy_J_per_m2": 0.54, "ionisation_energy_eV": 3.8, "electron_affinity_eV": 2.99, "ionisation_energy_hse06_eV": 3.89, "electron_affinity_hse06_eV": 2.9, "gap_at_face_eV": 0.66, "filled_surface_states_above_valence_top_eV": 0.15, "tensile_surface_stress_averaged_over_directions_N_per_m": 0.1, "outer_atoms_move_out_from_slab_middle_A": {"Ge": -0.16}}, "structure": {"cell": {"a": 9.181, "b": 6.844, "c": 11.704}, "sites": [["Ba", "4c", 0.0137, 0.25, 0.1918], ["Ba", "4c", 0.3457, 0.25, 0.9057], ["Ge", "4c", 0.1955, 0.25, 0.4608], ["Ge", "4c", 0.422, 0.25, 0.5908], ["Ge", "8d", 0.1933, 0.0647, 0.6482]], "relaxed_in": "r²SCAN", "starting_structure": "a calculated one from the Materials Project", "slab": {"atoms": 72, "thickness_A": 21.7, "surface_cell": {"a": 6.84, "b": 14.88, "gamma": 90.0}}}, "ground_state": {"method": "r²SCAN", "program": "dft", "energy_above_hull_meV_per_atom": 0, "magnetic_order": "none"}, "notes_on_the_results": {"notes": ["Another cut of this face gives 0.61 J/m².", "The remaining notes are on the crystal's structure and ground state.", "At its size, the gap in r²SCAN is typically 20 to 40% too narrow, by our tests, and can be under half the real one."]}, "run_times": {"this_property": ["The learned potential PET-OMat, first guess at the structure, which DFT may not use (24 atoms): 9 s on 4 vCPUs (AMD EPYC).", "The learned potential PET-OMat, screening and relaxations of candidate slabs, 4 runs (at most 128 atoms): from 65 s (1 face) to 5.8 min (13 faces) on 16 vCPUs, summing to 9.2 min.", "r²SCAN relaxation in a fixed cell (24 atoms, 12 k-points, cell with vacuum, 5 steps): 49 s on 4 vCPUs (Intel Xeon 6975P-C).", "r²SCAN relaxation in a fixed cell, 9 runs (cell with vacuum): from 44 s (48 atoms, 8 k-points, 5 steps) to 2.0 min (72 atoms, 8 k-points, 6 steps) on 16 vCPUs (AMD EPYC), summing to 11 min.", "r²SCAN single point, 4 runs (24 atoms): from 38 s to 71 s (both of those: 60 k-points) on 4 vCPUs, summing to 3.2 min.", "r²SCAN single point, 14 runs: from 16 s (24 atoms, 50 k-points) to 74 s (72 atoms, 10 k-points, cell with vacuum) on 16 vCPUs (AMD EPYC), summing to 9.4 min.", "r²SCAN single point with band energies, 5 runs (bands at 14 k-points, cell with vacuum): from 93 s (48 atoms, 20 k-points) to 2.7 min (72 atoms, 10 k-points) on 16 vCPUs (AMD EPYC), summing to 11 min.", "r²SCAN single point with band energies, 2 runs (24 atoms, bands at 1 k-point): 26 s (24 k-points) and 35 s (32 k-points) on 4 vCPUs (AMD EPYC).", "HSE06 single point with band energies (24 atoms, 18 k-points, bands at 3 k-points): 37 s on 32 vCPUs (AMD EPYC).", "HSE06 single point, 5 runs (6 k-points, cell with vacuum): from 78 s (24 atoms) to 6.2 min (48 atoms) on 16 vCPUs (AMD EPYC), summing to 19 min.", "Together these used 17 vCPU-hours.", "These runs were for 5 cuts of its faces together."]}}